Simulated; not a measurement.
{"series": "Zr on C's site in different crystals", "what_changes": "the host, in order of its band gap", "about": "These values are gathered from the members' own records, and the series may have further members that aren't given here. A pair of members is compared in the methods that have both. The methods disagree on it if two put it in opposite orders, each by more than any stated margin, and it's otherwise too close to tell if one is within that margin. Signs are counted likewise. A percentage is null where the mean size is within the margin. Agreement between methods doesn't show that they're right.", "quantities": [{"quantity": "the donor level, at which it stops being positive, in eV below the conduction-band bottom", "methods_and_checks": ["Each member is one guest atom in a supercell at one k-point, corrected for the cell's size, and usually by a larger cell in r²SCAN, which in narrow gaps has four. With VASP its structures were searched for in PBEsol and relaxed in r²SCAN, with rVV10 where that is named. The hybrids HSE06 and DD-RSH-CAM, in our DFT code, start mainly from those and from each other's, and r²SCAN's levels are set against HSE06's band edges, so the three aren't independent. Spin–orbit coupling is left out. Where an element has several sites, members may be on different ones. A value that isn't settled is left out, and the members' own records have further doubts. On 104 measured levels r²SCAN was 14% of the gap off on average, which passed our mark. It missed on 3d metals on a site and in Ge. On 105 measured levels HSE06 was 13% of the gap off on average, which passed our mark. It missed on 3d metals on a site, on interstitials and in Ge. On 98 measured levels DD-RSH-CAM was 16% of the gap off on average, which passed our mark. It missed on 3d metals on a site, on interstitials, in Ge, on single acceptors, on interstitial hydrogen and on 3d metals. The tests of the method as it's run here weren't blind: the calculation, and our rules for which values count, were refined after results on those cases had been seen, though nothing was fitted to them. In earlier blind tests against measurement, all three passed our mark on hydrogen and missed it on single donors, and r²SCAN passed it on 3d metals and missed it on single acceptors. A level in the gap is never negative, so the tally of signs says nothing here."], "members": [{"member": "SiC (F-43m)", "r²SCAN": 0.53, "HSE06": 0.69, "DD-RSH-CAM": 0.78}, {"member": "SiC (P6_3mc)", "r²SCAN": 0.61, "HSE06": 0.72, "DD-RSH-CAM": 0.8}, {"member": "C (Fd-3m)", "r²SCAN": 4.61, "HSE06": 4.83, "DD-RSH-CAM": 4.91}, {"member": "Si2CN4 (Aea2)", "note": "It rests on a trapped carrier's orbital in r²SCAN.", "r²SCAN": 3.7, "HSE06": 4.16, "DD-RSH-CAM": 4.85}], "agreement": {"margin": 0.05, "all methods": {"on_each_member's_sign": {"agree": 4, "disagree": 0}, "on_each_pair's_order": {"agree": 5, "disagree": 0, "too_close_to_tell": 1}}, "HSE06 against r²SCAN": {"on_each_member's_sign": {"agree": 4, "disagree": 0}, "on_each_pair's_order": {"agree": 5, "disagree": 0, "too_close_to_tell": 1}, "mean_difference": 0.237, "mean_absolute_difference_as_percent_of_the_mean_size": 10.1, "mean_absolute_difference_in_changes_between_members_as_percent_of_their_mean_size": 7.2}, "DD-RSH-CAM against r²SCAN": {"on_each_member's_sign": {"agree": 4, "disagree": 0}, "on_each_pair's_order": {"agree": 5, "disagree": 0, "too_close_to_tell": 1}, "mean_difference": 0.472, "mean_absolute_difference_as_percent_of_the_mean_size": 20.0, "mean_absolute_difference_in_changes_between_members_as_percent_of_their_mean_size": 19.1}}}, {"quantity": "the acceptor level, at which it turns negative, in eV above the valence-band top", "methods_and_checks": ["Each member is one guest atom in a supercell at one k-point, corrected for the cell's size, and usually by a larger cell in r²SCAN, which in narrow gaps has four. With VASP its structures were searched for in PBEsol and relaxed in r²SCAN, with rVV10 where that is named. The hybrids HSE06 and DD-RSH-CAM, in our DFT code, start mainly from those and from each other's, and r²SCAN's levels are set against HSE06's band edges, so the three aren't independent. Spin–orbit coupling is left out. Where an element has several sites, members may be on different ones. A value that isn't settled is left out, and the members' own records have further doubts. On 104 measured levels r²SCAN was 14% of the gap off on average, which passed our mark. It missed on 3d metals on a site and in Ge. On 105 measured levels HSE06 was 13% of the gap off on average, which passed our mark. It missed on 3d metals on a site, on interstitials and in Ge. On 98 measured levels DD-RSH-CAM was 16% of the gap off on average, which passed our mark. It missed on 3d metals on a site, on interstitials, in Ge, on single acceptors, on interstitial hydrogen and on 3d metals. The tests of the method as it's run here weren't blind: the calculation, and our rules for which values count, were refined after results on those cases had been seen, though nothing was fitted to them. In earlier blind tests against measurement, all three passed our mark on hydrogen and missed it on single donors, and r²SCAN passed it on 3d metals and missed it on single acceptors. A level in the gap is never negative, so the tally of signs says nothing here."], "members": [{"member": "SiC (F-43m)", "note": "None was found in each method."}, {"member": "SiC (P6_3mc)", "r²SCAN": 2.85, "HSE06": 2.76, "DD-RSH-CAM": 2.9}, {"member": "C (Fd-3m)", "r²SCAN": 4.76, "HSE06": 4.79, "DD-RSH-CAM": 4.94}, {"member": "Si2CN4 (Aea2)", "note": "None is counted, though there may be one, in r²SCAN. It isn't settled in HSE06 and DD-RSH-CAM."}], "agreement": {"margin": 0.05, "all methods": {"on_each_member's_sign": {"agree": 2, "disagree": 0}, "on_each_pair's_order": {"agree": 1, "disagree": 0}}, "HSE06 against r²SCAN": {"on_each_member's_sign": {"agree": 2, "disagree": 0}, "on_each_pair's_order": {"agree": 1, "disagree": 0}, "mean_difference": -0.03, "mean_absolute_difference_as_percent_of_the_mean_size": 1.6, "mean_absolute_difference_in_changes_between_members_as_percent_of_their_mean_size": 6.3}, "DD-RSH-CAM against r²SCAN": {"on_each_member's_sign": {"agree": 2, "disagree": 0}, "on_each_pair's_order": {"agree": 1, "disagree": 0}, "mean_difference": 0.115, "mean_absolute_difference_as_percent_of_the_mean_size": 3.0, "mean_absolute_difference_in_changes_between_members_as_percent_of_their_mean_size": 6.8}}}, {"quantity": "formation energy from the elements at 0 K, with the Fermi level in mid-gap, in eV", "methods_and_checks": ["The guest comes from its element at 0 K, and any atom that it replaces returns to its own, so no compound limits their chemical potentials. The Fermi level is in the middle of HSE06's gap, and each method has its own lowest charge there. The elements have r²SCAN's structures and magnetic orders in each method, but for weak moments and moves worth under 0.05 eV, and any change that r²SCAN found in a larger supercell is added in each. Unless it's noted otherwise, the r²SCAN and rev-vdW-DF2 values are VASP's, shifted by our DFT code's difference from it on single points in r²SCAN. The HSE06 value comes from the same code and supercells as its levels, with no dispersion forces. The rev-vdW-DF2 value comes from single points in VASP on r²SCAN's structures and spins, at each charge within 0.5 eV of the lowest in r²SCAN. HSE06's and rev-vdW-DF2's formation energies haven't been checked against measurements."], "members": [{"member": "SiC (F-43m)", "note": "HSE06's value rests on elemental Zr, and a hybrid is poorly suited to a metal with partly filled d bands.", "r²SCAN": 8.29, "HSE06": 8.23, "rev-vdW-DF2": 8.0}, {"member": "SiC (P6_3mc)", "note": "HSE06's value rests on elemental Zr, and a hybrid is poorly suited to a metal with partly filled d bands.", "r²SCAN": 8.54, "HSE06": 8.5, "rev-vdW-DF2": 8.42}, {"member": "C (Fd-3m)", "note": "HSE06's value rests on elemental Zr, and a hybrid is poorly suited to a metal with partly filled d bands.", "r²SCAN": 13.5, "HSE06": 13.41, "rev-vdW-DF2": 13.41}, {"member": "Si2CN4 (Aea2)", "note": "HSE06's value rests on elemental Zr, and a hybrid is poorly suited to a metal with partly filled d bands.", "r²SCAN": -0.26, "HSE06": 0.03, "rev-vdW-DF2": -0.23}], "agreement": {"margin": 0.1, "all methods": {"on_each_member's_sign": {"agree": 3, "disagree": 0, "too_close_to_tell": 1}, "on_each_pair's_order": {"agree": 6, "disagree": 0}}, "HSE06 against r²SCAN": {"on_each_member's_sign": {"agree": 3, "disagree": 0, "too_close_to_tell": 1}, "on_each_pair's_order": {"agree": 6, "disagree": 0}, "mean_difference": 0.025, "mean_absolute_difference_as_percent_of_the_mean_size": 1.6, "mean_absolute_difference_in_changes_between_members_as_percent_of_their_mean_size": 2.8}, "rev-vdW-DF2 against r²SCAN": {"on_each_member's_sign": {"agree": 4, "disagree": 0}, "on_each_pair's_order": {"agree": 6, "disagree": 0}, "mean_difference": -0.117, "mean_absolute_difference_as_percent_of_the_mean_size": 1.7, "mean_absolute_difference_in_changes_between_members_as_percent_of_their_mean_size": 2.4}}}]}